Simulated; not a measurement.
{"material": "amorphous HfAl₂O₅", "defect": "Ga in place of Al", "method": "These results are calculated by density functional theory, in the hybrid HSE06 unless a key names another functional. The film is modelled by 6 periodic cells, with no surface, which were chosen from 8 for a low energy and a wide gap. First the learned potential PET-MAD-S 1.6 quenched them from the melt at about 70 K/ps, with springs to keep hot anions from pairing. r²SCAN then aged each by keeping whichever of over 100 local disturbances lowered it, and r²SCAN+rVV10 relaxed it to zero stress. Plain r²SCAN then relaxed its atoms once more. Each site is a random Al atom of a cell. The film only relaxes about the defect, and isn't melted or annealed with it, so an impurity that was there during growth may be bonded otherwise. Our plane-wave PAW DFT code relaxed each charge at fixed volume and spin, first in r²SCAN (500 eV) from distorted starts and from the neighbouring charges' structures, and then in HSE06 (450 eV) from the best of those, at the k-point (¼, ¼, ¼), with Γ too for the band edges. Spin–orbit coupling and zero-point motion are left out. Charged cells have Kumagai and Oba's correction, and vertical levels that of Gake et al., both in our own code, with the film's dielectric constants from perturbation theory in r²SCAN, at Γ in one to three of its cells.", "known_error": "In our tests, mostly on vacancies, H and main-group guests in oxides and nitrides, a site's thermodynamic level in HSE06 moved by 0.05 eV in VASP at the same structures (root mean square), by 0.2 in a cell four times as large, and by 0.2 with 60% more starts, which moved a mean of six sites by 0.1. Most hardly moved, and a few by 1 eV or more. Those starts moved HSE06's vertical levels by 0.4 eV, and formation energies in both HSE06 and r²SCAN by 0.2, apart from two sites in Si₃N₄. Where we compared them, HSE06's gaps of such cells lay from about 1.5 eV under measured ones (SiO₂ and AlN) to about 1 over (Nb₂O₅), so whether a level near an edge is in a real film's gap isn't settled.", "check_against_measurements": "In HSE06, eleven vertical levels in amorphous oxides were 0.9 eV from measured absorption, photoemission and detrapping energies (root mean square), which misses our bar of 0.6, though an absorption also has the attraction that these leave out. The error in a change was 1.2 eV, against 2.1 for predicting none. HSE06's thermodynamic levels in two silicate glasses failed against redox potentials in melts: under 80% of pairs were in order, and changes were worse than predicting none. A melt compensates each charge and these cells don't, and the errors follow the defect's charge, by about 1 eV for each unit.", "definitions": "A level is the Fermi level at which two relaxed charges are equal in energy, whatever barrier lies between them. A vertical level keeps the atoms of its first charge, and has no attraction between electron and hole. Each method's edges are its own highest filled and lowest empty levels of the same cell with nothing added. They can be tail states, and they and the film's own traps can lie on the miscoordinated atoms that a fast quench leaves. U is the level at which a charge gains an electron less that at which it loses one. It is given only at sites where every carrier is on or beside the defect, and the spin on the Ga changes in both steps with no bond between anions made or broken, so its mean needn't be the difference of the mean levels. A carrier counts as spread if under about half of it lies in a sphere of 15 atoms' volume. So small a cell can't hold a shallow, hydrogen-like state. A state with no unpaired electron is spin-restricted. Each method has its own state of each charge, which is the lowest that it found, except that one with a spread carrier has to be 0.7 eV lower to count, and one with a carrier trapped elsewhere 0.5 eV. Charges that weren't tried can be lower, as the film itself can trap further carriers. A bond is any contact within 0.45 Å of the covalent radii's sum that no third atom bridges at over 80°. Formation energies have the Fermi level at the method's own valence edge, and exchange atoms with α-Ga and fcc Al. They leave out what the glass itself gained, where undoing the defect shows a gain. If the Ga held all the change, its formal valence would be the charge plus 3.", "charges_tried": ["+1", "0", "−1", "−2"], "sites": 6, "levels": [{"charges": "+1/0", "above_valence_edge_in_hse06_ev": {"mean": 0.76, "standard_deviation": 0.29, "sites": 6}, "below_conduction_edge_in_hse06_ev": {"mean": 4.97, "standard_deviation": 0.3, "sites": 6}, "above_valence_edge_by_site_in_hse06_ev": [1.2, 0.41, 0.8, 0.47, 0.77, 0.93], "above_valence_edge_where_all_carriers_are_on_or_beside_the_defect_in_hse06_ev": {"mean": 0.44, "standard_deviation": 0.04, "sites": 2}, "above_valence_edge_in_r2scan_ev": {"mean": 0.1, "standard_deviation": 0.2, "sites": 6}, "notes_on_hse06": ["At 4 of the 6 sites a carrier lies mainly on the film's atoms beyond the defect's first neighbours at charge +1, in a trap that the film has anyway or that the defect made.", "At 2 of the 6 sites the spin changes on the atoms beside the Ga, and hardly on the Ga itself."]}, {"charges": "0/−1", "above_valence_edge_in_hse06_ev": {"mean": 5.32, "standard_deviation": 0.29, "sites": 6}, "below_conduction_edge_in_hse06_ev": {"mean": 0.41, "standard_deviation": 0.27, "sites": 6}, "above_valence_edge_by_site_in_hse06_ev": [5.18, 5.7, 5.4, 4.85, 5.42, 5.36], "above_valence_edge_where_all_carriers_are_on_or_beside_the_defect_in_hse06_ev": {"mean": 5.47, "standard_deviation": 0.16, "sites": 4}, "above_valence_edge_in_r2scan_ev": {"mean": 4.55, "standard_deviation": 0.16, "sites": 6}, "notes_on_hse06": ["At 2 of the 6 sites a carrier lies mainly on the film's atoms beyond the defect's first neighbours at charge −1, in a trap that the film has anyway or that the defect made."]}, {"charges": "−1/−2", "above_valence_edge_in_hse06_ev": {"mean": 4.56, "standard_deviation": 0.54, "sites": 6}, "below_conduction_edge_in_hse06_ev": {"mean": 1.17, "standard_deviation": 0.44, "sites": 6}, "above_valence_edge_by_site_in_hse06_ev": [5.47, 4.32, 4.82, 4.57, 4.34, 3.86], "above_valence_edge_where_all_carriers_are_on_or_beside_the_defect_in_hse06_ev": {"mean": 4.34, "standard_deviation": 0.39, "sites": 4}, "above_valence_edge_in_r2scan_ev": {"mean": 3.58, "standard_deviation": 0.37, "sites": 6}, "notes_on_hse06": ["At 2 of the 6 sites a carrier lies mainly on the film's atoms beyond the defect's first neighbours at charge −1, in a trap that the film has anyway or that the defect made."]}, {"charges": "0/−2", "above_valence_edge_in_hse06_ev": {"mean": 4.94, "standard_deviation": 0.26, "sites": 6}, "below_conduction_edge_in_hse06_ev": {"mean": 0.79, "standard_deviation": 0.12, "sites": 6}, "above_valence_edge_by_site_in_hse06_ev": [5.33, 5.01, 5.11, 4.71, 4.88, 4.61], "above_valence_edge_in_r2scan_ev": {"mean": 4.06, "standard_deviation": 0.23, "sites": 6}}], "vertical_levels": [{"from_charge": "+1", "to_charge": "0", "above_valence_edge_in_hse06_ev": {"mean": 2.16, "standard_deviation": 0.07, "sites": 2}, "below_conduction_edge_in_hse06_ev": {"mean": 3.55, "standard_deviation": 0.18, "sites": 2}, "above_valence_edge_by_site_in_hse06_ev": [null, 2.21, null, 2.12, null, null], "notes_on_hse06": ["At 4 of the 6 sites there is no value, as a carrier lay away from the defect, the orbital nearest the gap wasn't the defect's, the changed state wasn't found on it, or a calculation failed. The mean leaves such sites out."]}, {"from_charge": "−1", "to_charge": "0", "above_valence_edge_in_hse06_ev": {"mean": 3.18, "standard_deviation": 0.27, "sites": 4}, "below_conduction_edge_in_hse06_ev": {"mean": 2.54, "standard_deviation": 0.39, "sites": 4}, "above_valence_edge_by_site_in_hse06_ev": [null, 2.78, 3.37, null, 3.29, 3.27], "notes_on_hse06": ["At 2 of the 6 sites there is no value, as a carrier lay away from the defect, the orbital nearest the gap wasn't the defect's, the changed state wasn't found on it, or a calculation failed. The mean leaves such sites out."]}, {"from_charge": "−1", "to_charge": "−2", "above_valence_edge_in_hse06_ev": {"mean": 6.09, "standard_deviation": 0.21, "sites": 3}, "below_conduction_edge_in_hse06_ev": {"mean": -0.38, "standard_deviation": 0.31, "sites": 3}, "above_valence_edge_by_site_in_hse06_ev": [null, 5.9, null, null, 6.32, 6.05], "notes_on_hse06": ["At 3 of the 6 sites there is no value, as a carrier lay away from the defect, the orbital nearest the gap wasn't the defect's, the changed state wasn't found on it, or a calculation failed. The mean leaves such sites out.", "At 3 of the 6 sites it lies within the conduction band."]}, {"from_charge": "−2", "to_charge": "−1", "above_valence_edge_in_hse06_ev": {"mean": 2.44, "standard_deviation": 0.67, "sites": 6}, "below_conduction_edge_in_hse06_ev": {"mean": 3.29, "standard_deviation": 0.59, "sites": 6}, "above_valence_edge_by_site_in_hse06_ev": [3.24, 2.83, 2.7, 2.55, 1.36, 1.98]}], "u_by_charge_in_hse06_ev": {"−1": {"mean": -1.13, "standard_deviation": 0.41, "sites": 4}}, "states_in_hse06": [{"charge": "+1", "sites_by_where_its_carriers_lie": {"some trapped elsewhere in the film": 4, "on or beside the defect": 2}, "sites_where_it_is_the_lowest_of_the_charges_tried_somewhere_in_the_gap": 6, "sites_by_unpaired_electrons": {"1": 6}, "sites_by_element_with_most_spin": {"O": 6}, "the_guests_spin_and_bonds_are_of": "the 2 of these sites with no carrier elsewhere", "spin_on_the_added_Ga_where_the_state_has_unpaired_electrons": {"mean": -0.01, "standard_deviation": 0.0, "sites": 2}, "bonds_of_the_added_Ga": {"O": {"mean_number": 5.0, "mean_length_angstrom": 1.93}}, "formation_energy_in_r2scan_ev": {"mean": 2.89, "standard_deviation": 0.24, "sites": 6}}, {"charge": "0", "sites_where_it_is_the_lowest_of_the_charges_tried_somewhere_in_the_gap": 6, "sites_by_unpaired_electrons": {"0": 6}, "bonds_of_the_added_Ga": {"O": {"mean_number": 4.5, "mean_length_angstrom": 1.89}}, "formation_energy_in_r2scan_ev": {"mean": 3.0, "standard_deviation": 0.08, "sites": 6}}, {"charge": "−1", "sites_by_where_its_carriers_lie": {"on or beside the defect": 4, "some trapped elsewhere in the film": 2}, "sites_where_it_is_the_lowest_of_the_charges_tried_somewhere_in_the_gap": 1, "sites_by_unpaired_electrons": {"1": 6}, "sites_by_element_with_most_spin": {"Ga": 4, "Hf": 2}, "the_guests_spin_and_bonds_are_of": "the 4 of these sites with no carrier elsewhere", "spin_on_the_added_Ga_where_the_state_has_unpaired_electrons": {"mean": 0.43, "standard_deviation": 0.05, "sites": 4}, "bonds_of_the_added_Ga": {"O": {"mean_number": 4.2, "mean_length_angstrom": 2.0}}, "formation_energy_in_r2scan_ev": {"mean": 7.55, "standard_deviation": 0.16, "sites": 6}}, {"charge": "−2", "sites_by_where_its_carriers_lie": {"on or beside the defect": 6}, "sites_where_it_is_the_lowest_of_the_charges_tried_somewhere_in_the_gap": 6, "sites_by_unpaired_electrons": {"0": 6}, "bonds_of_the_added_Ga": {"O": {"mean_number": 3.2, "mean_length_angstrom": 2.0}, "Al": {"mean_number": 0.7, "mean_length_angstrom": 2.55}, "Hf": {"mean_number": 0.3, "mean_length_angstrom": 2.85}}, "formation_energy_in_r2scan_ev": {"mean": 11.12, "standard_deviation": 0.46, "sites": 6}}], "film": {"cells": 6, "atoms_in_a_cell": {"Al": 28, "Hf": 14, "O": 70}, "atoms_of_all_its_cells_by_number_of_bonds_in_r2scan": {"Al": {"4": 67, "5": 84, "6": 17}, "Hf": {"5": 4, "6": 35, "7": 39, "8": 6}, "O": {"2": 12, "3": 315, "4": 93}}, "density_in_r2scan_rvv10_g_per_cm3": 5.79, "static_dielectric_constant_in_r2scan": 13.41, "electronic_dielectric_constant_in_r2scan": 3.41, "gap_in_hse06_ev": 5.73, "gap_in_r2scan_ev": 4.59, "cells_found_to_trap_one_hole_stably_with_nothing_added_in_hse06": "6 of 6", "level_of_that_hole_above_valence_edge_in_hse06_ev": {"mean": 0.83, "standard_deviation": 0.22, "sites": 6}, "cells_found_to_trap_one_electron_stably_with_nothing_added_in_hse06": "6 of 6", "level_of_that_electron_above_valence_edge_in_hse06_ev": {"mean": 5.22, "standard_deviation": 0.3, "sites": 6}}, "run_times": ["a batch of r²SCAN relaxations in our DFT code, 86 runs (112 atoms): 14 to 1,037 s each on 16 vCPUs (AMD EPYC).", "a batch of r²SCAN single points in our DFT code, 6 runs (112 atoms): 10 to 14 s each on 16 vCPUs (AMD EPYC).", "a batch of HSE06 relaxations in our DFT code, 41 runs (112 atoms): 72 to 2,459 s each on 16 vCPUs (AMD EPYC).", "a batch of HSE06 single points in our DFT code, 12 runs (112 atoms): 27 to 566 s each on 16 vCPUs (AMD EPYC)."]}